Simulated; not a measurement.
{"formula": "UH12C8O6", "space_group": "P-1", "property": "dielectric response", "method": {"name": "r²SCAN perturbation theory for the field, and r²SCAN+rVV10 finite displacements for the vibrations, at 0 K", "program": "dft", "known_error": "In our tests against measurements, in r²SCAN, electronic permittivities under 5, in transition metals' compounds, were typically 10% off (4 crystals), and static ones under 20 were 4% off (85, mostly measured at room temperature), but no tested crystal was molecular or hydrogen-bonded or had Pa or a heavier actinide."}, "notes": ["Harmonic stretches of bonds to H lie several per cent above the real ones.", "Any group that turns in the real crystal, and would add to the static permittivity, is held here in one orientation.", "The indices and the reflectance, at normal incidence, hold well below the gap and above the vibrations, and the polarisability is by Clausius and Mossotti's relation. A single permittivity is a mean over directions, and the single index and the reflectance follow from the mean electronic permittivity. The principal indices are listed lowest first, and the birefringence is their spread.", "Tensors have x along a and y in the plane of a and b, and a Born tensor is that of the atom at its site's listed position, with a row for each direction of the field. An element's sites are numbered in the structure's order.", "The listed frequencies are harmonic, at Γ and transverse, with each degenerate set given once. Stability away from Γ wasn't calculated.", "The values leave out spin–orbit coupling.", "The remaining notes are on the crystal's structure and ground state.", "The gap in r²SCAN+rVV10 is typically 20 to 30% too narrow, by our tests.", "With spin–orbit coupling a gap in r²SCAN+rVV10 is usually too narrow, so it needn't be nearer the real one than the gap without."], "structure": {"cell": {"a": 4.365, "b": 5.372, "c": 10.487, "alpha": 80.05, "beta": 80.95, "gamma": 85.37}, "sites": [["U", "1a", 0, 0, 0], ["H", "2i", 0.1954, 0.7815, 0.6845], ["H", "2i", 0.2144, 0.5681, 0.3398], ["H", "2i", 0.213, 0.1805, 0.5163], ["H", "2i", 0.2975, 0.5913, 0.5626], ["H", "2i", 0.3056, -0.0017, 0.3908], ["H", "2i", 0.3145, 0.3812, 0.2198], ["C", "2i", 0.3932, 0.6966, 0.6264], ["C", "2i", 0.4092, 0.096, 0.456], ["C", "2i", 0.416, 0.4822, 0.2838], ["C", "2i", 0.4157, 0.3063, 0.8027], ["O", "2i", 0.0502, 0.738, 0.9161], ["O", "2i", 0.149, 0.2553, 0.7877], ["O", "2i", 0.4654, 0.8295, 0.1016]], "relaxed_in": "r²SCAN+rVV10", "starting_structure": "a measured one from the Crystallography Open Database"}, "values": {"static_permittivity": 4.2, "electronic_permittivity": 2.89, "ionic_permittivity": 1.31, "refractive_index": 1.7, "principal_refractive_indices": [1.602, 1.724, 1.769], "birefringence": 0.168, "reflectance_below_the_gap": 0.067, "electronic_polarisability_Å3_per_formula_unit": 22.0, "static_permittivity_tensor": [[5.56, 0.09, -0.12], [0.09, 3.41, -0.42], [-0.12, -0.42, 3.63]], "electronic_permittivity_tensor": [[3.01, 0.08, -0.02], [0.08, 2.79, -0.26], [-0.02, -0.26, 2.87]], "born_charges_e": [{"site": "U", "mean": 4.81, "tensor": [[5.05, 0.08, -0.44], [0.06, 5.17, 0.26], [-0.03, 0.39, 4.22]]}, {"site": "H1", "mean": 0.0, "tensor": [[-0.03, 0.12, 0.08], [0.09, -0.02, 0.03], [0.05, -0.02, 0.06]]}, {"site": "H2", "mean": 0.09, "tensor": [[0.2, 0.03, 0.14], [0.09, 0.01, -0.02], [0.07, 0.03, 0.05]]}, {"site": "H3", "mean": -0.04, "tensor": [[-0.06, 0.14, 0.14], [0.11, -0.03, -0.05], [0.12, -0.04, -0.03]]}, {"site": "H4", "mean": -0.03, "tensor": [[-0.03, -0.12, -0.14], [-0.1, -0.03, -0.07], [-0.13, -0.06, -0.03]]}, {"site": "H5", "mean": -0.06, "tensor": [[-0.03, -0.14, -0.15], [-0.09, -0.06, -0.06], [-0.11, -0.07, -0.09]]}, {"site": "H6", "mean": 0.06, "tensor": [[0.16, -0.08, -0.04], [0.04, 0.02, 0.06], [-0.04, 0.03, -0.01]]}, {"site": "C1", "mean": 0.1, "tensor": [[0.04, 0.03, 0], [-0.01, 0.12, 0.03], [0.07, 0.08, 0.15]]}, {"site": "C2", "mean": 0.12, "tensor": [[0.12, 0, -0.01], [0.01, 0.1, 0.09], [-0.01, 0.1, 0.15]]}, {"site": "C3", "mean": -0.18, "tensor": [[-0.24, -0.19, 0.15], [-0.35, -0.14, 0.19], [0.28, 0.19, -0.16]]}, {"site": "C4", "mean": 1.81, "tensor": [[2.42, 0.23, 0.68], [0.41, 1.36, -0.91], [0.01, -0.96, 1.65]]}, {"site": "O1", "mean": -1.22, "tensor": [[-0.63, -0.02, 0.02], [-0.04, -2.03, -0.82], [-0.03, -0.77, -0.99]]}, {"site": "O2", "mean": -1.42, "tensor": [[-2.08, -0.53, 0.22], [-0.29, -0.88, 0.56], [0.02, 0.45, -1.3]]}, {"site": "O3", "mean": -1.63, "tensor": [[-2.34, 0.48, -0.87], [0.11, -0.99, 0.85], [-0.28, 0.84, -1.55]]}], "infrared_active_frequencies_cm-1": [79, 97, 150, 151, 172, 191, 198, 214, 234, 262, 332, 430, 527, 578, 727, 742, 794, 944, 963, 970, 1030, 1074, 1150, 1208, 1292, 1302, 1328, 1372, 1402, 1440, 1465, 1484, 1530, 2981, 3021, 3031, 3037, 3063, 3095], "permittivity_that_each_adds": [0.05, 0.14, 0.01, 0.07, 0.02, 0.34, 0.11, 0.02, 0.09, 0.08, 0.07, 0.05, 0.01, 0.0, 0.04, 0.01, 0.0, 0.07, 0.01, 0.0, 0.0, 0.0, 0.0, 0.0, 0.0, 0.02, 0.0, 0.01, 0.02, 0.04, 0.0, 0.01, 0.03, 0.0, 0.0, 0.0, 0.0, 0.0, 0.0], "other_optical_frequencies_cm-1": [95, 118, 132, 148, 161, 186, 227, 256, 273, 323, 418, 560, 590, 725, 758, 861, 878, 962, 1039, 1075, 1110, 1116, 1240, 1257, 1313, 1334, 1350, 1388, 1399, 1461, 1470, 1493, 1536, 2975, 3001, 3025, 3035, 3063, 3095], "highest_polar_longitudinal_frequency_cm-1": 3095}, "ground_state": {"method": "r²SCAN+rVV10", "program": "dft", "energy_above_hull_meV_per_atom": 107, "magnetic_order": "none"}, "notes_on_the_results": {"notes": ["Light that passes straight through the layers has indices of 1.723 and 1.769, which differ by 0.046.", "For a field straight across the layers the static permittivity is 3.09. Of the 1.31 that the ions add to the mean permittivity, 0.34 comes from the vibration at 191 cm⁻¹ (kinetic energy 43% O, 38% C and 10% U), 0.14 from that at 97 cm⁻¹ (59% C, 25% U and 10% H) and 0.11 from that at 198 cm⁻¹ (51% O, 27% C and 13% H). The polar vibrations' mean frequency, weighted by what each adds and taken over inverse squares, is 189 cm⁻¹. That leaves out those under 97 cm⁻¹, which together add only 0.05.", "The lowest optical vibration's kinetic energy is 65% C, 17% U and 13% H, and the highest one's 91% H.", "The structure's symmetry forbids piezoelectricity.", "The remaining notes are on the crystal's structure and ground state.", "Its volume ends 6% smaller than in the measured structure from which it began. The calculation leaves out thermal and zero-point expansion."]}, "run_times": {"this_property": ["r²SCAN+rVV10 finite-difference Γ-point phonons with their ground state (27 atoms, 60 k-points): 28 min on 16 vCPUs (AMD EPYC).", "r²SCAN DFPT permittivity and Born charges with their ground state (27 atoms, 60 k-points, 144-point k-mesh for the field's response in a reduced basis, 400-point k-mesh for the sum of the electric susceptibility): 2.1 min on 16 vCPUs (Intel Xeon).", "Together these used 8.0 vCPU-hours."]}}